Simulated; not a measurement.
{"formula": "MgVP2O7", "space_group": "P-1", "property": "magnetic ordering temperature, exchange couplings and magnons", "method": {"name": "r²SCAN+U (U = 1 eV on V) fit to collinear orders' energies, with a classical Monte Carlo", "program": "The DFT code and UppASD 6.0.2", "known_error": "On oxides and fluorides with a U it was mostly too low, and came within a quarter of the measured ordering temperature for 7 of 9 in our first test but only 1 of 11 in a second, where it gave 0.1 to 2 times the measured one, and it was far too high for a ferromagnetic iodide."}, "notes": ["The couplings are from the energies of collinear orders, with the relaxed crystal held. 22 runs were made, in cells of up to 44 atoms. The k-meshes have 24 to 48 points.", "The magnons are from linear spin-wave theory without anisotropy.", "The Curie–Weiss temperature is much rougher than an ordering temperature, and can have the wrong sign where couplings compete.", "A coupling's neighbours are the number of such pairs that an atom of its first site has, on average.", "With the same couplings, quantum spins S would have mean-field and Curie–Weiss temperatures (S + 1)/S times as large as these classical ones.", "With a U the couplings and magnons may still be too strong. Classical spins order too low, which can hide that in the temperature.", "The remaining notes are on the crystal's structure and ground state.", "In our tests on oxides, the gap in r²SCAN with a U missed measured ones by 0.5 eV on average, and was about as often too wide as too narrow.", "r²SCAN+U can choose the wrong magnetic order, or give one to a crystal that really has none."], "caution": "The crystal's structure or ground state is in some doubt; see the notes after the results.", "values": {"neel_temperature_K": 4.0, "mean_field_temperature_K": 7.4, "curie_weiss_temperature_K": -5.3, "model_keeps_the_order": true, "magnon_bandwidth_meV": 1.5, "fastest_magnon_speed_km_per_s": 0.55, "slowest_magnon_speed_km_per_s": 0.29, "mean_spins_with_what_they_induce_μB": {"V": 3.0}, "chief_couplings": [{"pair": "V–V", "distance_Å": 3.49, "neighbours": 1, "spins": "opposed", "J_meV": -0.6}, {"pair": "V–V", "distance_Å": 5.06, "neighbours": 1, "spins": "opposed", "J_meV": -0.15}, {"pair": "V–V", "distance_Å": 5.31, "neighbours": 1, "spins": "opposed", "J_meV": -0.84}, {"pair": "V–V", "distance_Å": 5.31, "neighbours": 2, "spins": "parallel", "J_meV": -0.04}, {"pair": "V–V", "distance_Å": 5.45, "neighbours": 1, "spins": "opposed", "J_meV": -0.04}, {"pair": "V–V", "distance_Å": 5.48, "neighbours": 1, "spins": "opposed", "J_meV": 0.05}, {"pair": "V–V", "distance_Å": 6.13, "neighbours": 1, "spins": "opposed", "J_meV": -0.06}, {"pair": "V–V", "distance_Å": 6.51, "neighbours": 2, "spins": "parallel", "J_meV": 0.18}, {"pair": "V–V", "distance_Å": 7.08, "neighbours": 2, "spins": "parallel", "J_meV": -0.01}, {"pair": "V–V", "distance_Å": 7.15, "neighbours": 1, "spins": "opposed", "J_meV": 0.0}]}, "structure": {"cell": {"a": 5.315, "b": 6.507, "c": 7.395, "alpha": 80.3, "beta": 84.06, "gamma": 72.8}, "sites": [["Mg", "2i", 0.1858, 0.3473, 0.3465], ["V", "2i", 0.1888, 0.8404, 0.8396], ["P", "2i", 0.28, 0.3152, 0.9084], ["P", "2i", 0.2808, 0.8129, 0.4033], ["O", "2i", 0.1176, 0.652, 0.427], ["O", "2i", 0.1222, 0.5408, 0.8247], ["O", "2i", 0.1219, 0.151, 0.929], ["O", "2i", 0.1287, 0.0472, 0.3371], ["O", "2i", 0.409, 0.3122, 0.0835], ["O", "2i", 0.4341, 0.7919, 0.5721], ["O", "2i", 0.4852, 0.7536, 0.237]], "relaxed_in": "r²SCAN+U (U = 1 eV on V)", "starting_structure": "a calculated one from the Alexandria database"}, "ground_state": {"method": "r²SCAN+U", "program": "dft", "energy_above_hull_meV_per_atom": 18, "magnetic_order": "antiferromagnetic"}, "notes_on_the_results": {"notes": ["They are fitted to E = −Σ J e·e over pairs of unit vectors, so a positive J favours parallel spins. There are 11 couplings, out to 7.4 Å, which take in those of longer bonds. Of the couplings, 1 is too small to tell from none, and taken as none. The fit has no separate term for one bond within that reach, at 7.25 Å, so its coupling is either missing or taken in by others. The fit misses the energies by 0.00 meV per spin, where those energies span 1.8 meV per spin.", "All of one atom's couplings add up to: V +1.93 meV. In such a sum each counts as positive where it favours this order. In the model, parallel spins lie 1.6 meV per spin above this order, with the structure held.", "In the model this order is stable against every small turn, so no spiral, canting or other order lies lower.", "The remaining notes are on the crystal's structure and ground state.", "Another structure of this formula, one from the Materials Project in space group P2_1/c, lies 9 meV per atom below the crystal."]}, "run_times": {"this_property": ["r²SCAN+U single point, 22 runs (spin-polarised): from 5 s (22 atoms, 48 k-points) to 34 s (44 atoms, 36 k-points) on 16 vCPUs, summing to 6.1 min.", "UppASD, classical Heisenberg Monte Carlo temperature scan with the model's ground state and spin waves (2 spins and 13 couplings per cell, supercells of some thousands of spins): 21 s on 16 vCPUs (AMD EPYC).", "Together these used 1.7 vCPU-hours."]}}